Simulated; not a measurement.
{"formula": "Ni2Zn", "space_group": "P-3m1", "property": "optical response and colour of a metal", "method": {"name": "r²SCAN", "program": "dft", "known_error": "In our tests on 21 metals, its reflectance near 633 nm missed the measured one by 4 percentage points in the median, but by 19 to 28 in copper, TiN and AuAl₂, and in an earlier test by 38 in VN."}, "notes": ["The spectrum is that of independent particles, without local fields or spin–orbit coupling. The free electrons' damping isn't calculated, but taken as 0.1 eV. The transitions between bands are smeared by 0.1 eV, and their lifetimes, which would smooth peaks and dips, are left out.", "A reflectance is a flat surface's at normal incidence, and the colour is that of its mirror reflection in daylight. They and ε are means over polarisations. The film is free-standing and has that mean ε, and the sunlight is AM1.5G. The sphere is far smaller than the wavelength, and a value for a range is a mean over photon energy.", "These are the figures of the magnetic order that is given, and can change much with that order. The plasma energy and colour can be far off if the moments are false.", "The lowest plasmon is taken as the first energy at which ε₁ rises through zero with an ε₂ under 2, or under 5 if that zero is sharp. The strongest peak of energy loss can lie far higher. Over 8 eV ε₁ often grazes zero, so the plasmon can be many eV wide, and another zero could have counted. Its energy hasn't been tested against measurement."], "caution": "The crystal's structure or ground state is in some doubt; see the notes after the results.", "structure": {"cell": {"a": 3.977, "c": 4.884}, "sites": [["Ni", "1a", 0, 0, 0], ["Ni", "1b", 0, 0, 0.5], ["Ni", "2d", "1/3", "2/3", 0.1674], ["Zn", "2d", "1/3", "2/3", 0.6764]], "relaxed_in": "r²SCAN", "starting_structure": "a calculated one from the Alexandria database"}, "values": {"unscreened_plasma_energy_of_free_electrons_eV": 3.42, "least_unscreened_plasma_energy_over_polarisations_eV": 3.36, "polarisation_of_plasmon_and_onset": "none, as they are those of the mean ε", "lowest_plasmon_eV": 14.41, "interband_onset_eV": null, "reflectance_percent": {"450 nm": 52, "550 nm": 60, "633 nm": 63, "650 nm": 63}, "permittivity_at_633_nm": {"ε1": -8.5, "ε2": 20}, "interband_ε2": {"0.5 eV": 79, "0.75 eV": 69, "1 eV": 46, "1.25 eV": 39, "1.5 eV": 28, "2 eV": 19, "3 eV": 8.5, "5 eV": 7.5}, "plasmonic_quality_−ε1/ε2_at_633_nm": 0.43, "colour_CIELAB": {"L*": 82, "a*": 0, "b*": 8, "C*": 8}, "sunlight_absorbed_by_an_opaque_piece_percent": 37, "daylight_through_a_10_nm_film_percent": 27, "width_of_hyperbolic_range_eV": 0.0, "absorption_of_a_small_sphere_in_water_um2_per_um3": {"400 to 700 nm": 21, "700 to 1350 nm": 4.3}, "mean_interband_ε2_from_800_to_2500_nm": 51}, "ground_state": {"method": "r²SCAN", "program": "dft", "energy_above_hull_meV_per_atom": 44, "magnetic_order": "ferromagnetic", "kind_of_order_is_decided_in_this_method": false}, "notes_on_the_results": {"notes": ["The free electrons' plasma energy is 3.42 eV (3.4 across c and 3.5 along c). The mean ε₁ first rises through zero at 3.65 eV, but with an ε₂ of 8.1 that is too damped to count as a plasmon. The lowest zero that is sharp, or has little loss, is the plasmon at 14.41 eV.", "The mean ε₂ of the transitions between bands is already over 1 at 0.3 eV, the lowest energy that is looked at, so no onset is given. A clear window, in which it stays under 1 just above the plasmon, is looked for only where the plasmon lies under 5 eV.", "The absorption of a small sphere of it in water has no strong, clear peak between 0.5 and 5 eV, but rises to 62 μm² per μm³ by 5 eV. The sphere's plasmon needs ε₁ near −3.5 and a small ε₂.", "From 4.14 eV to 4.61 eV, ε₁ is negative for one polarisation and positive for another, and that is the widest of several such stretches. But to count as hyperbolic it has to be larger in size than ε₂ in both, and no such range is 0.05 eV wide. Within that stretch it comes nearest at 4.21 eV, where ε is 0.97 + 8.8i across c and −1.3 + 11i along c.", "The remaining notes are on the crystal's structure and ground state.", "Another structure of this formula, one built by analogy with a form of Pd₂Zn, in space group Pnma, lies 16 meV per atom below the crystal.", "The magnetic order is undecided, since the lowest states are too close to rank with confidence. DFT often gives a metal weak moments that the real one lacks, so this one's may not be real."]}, "run_times": {"this_property": ["r²SCAN single point with independent-particle optics (6 atoms, 1,920 k-points, 93 bands, k·p interpolation between the k-points, spin-polarised): 1.7 min on 4 vCPUs (AMD EPYC)."]}}